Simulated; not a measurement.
{"material": "amorphous Si₆₅B₃₅ oxide", "nominal_atomic_percent": {"B": 12.39, "O": 64.6, "Si": 23.01}, "how_its_cells_were_made": "The learned potential PET-MAD-S 1.6 cooled 6 melts of about 98 atoms (starting temperature 4400 to 4500 K) at 120 K/ps, with its pressure corrected to DFT's, to 45% of their starting temperature, and then to 300 K in a few ps. VASP, in r²SCAN+rVV10 without spin, then relaxed each glass's atoms and volume at 0 K. Springs kept the hot anions from pairing. So fast a quench leaves more disorder than a real glass has, and the composition may really crystallise or unmix.", "cell": "Number 1 of 6. One cell's values scatter about the glass's.", "atoms_in_the_cell": {"B": 12, "O": 64, "Si": 23}, "structure": {"method": "A learned potential's quench, last relaxed in r²SCAN+rVV10 by our DFT code.", "cubic_cell_side_angstrom": 11.173, "positions_angstrom": {"B": [[4.51, 8.67, 5.87], [5.02, 10.22, 7.83], [0.66, 3.69, 11.01], [9.98, 6.68, 3.01], [6.9, 2.66, 9.19], [4.11, 3.9, 9.33], [2.23, 7.69, 1.56], [6.22, 1.67, 5.55], [8.75, 3.6, 2.86], [6.95, 8.71, 5.25], [7.35, 6.48, 6.58], [7.19, 0.32, 8.12]], "O": [[8.03, 5.37, 6.13], [1.17, 1.64, 7.68], [5.66, 8.08, 11.07], [7.19, 6.09, 10.22], [1.02, 3.23, 1.08], [1.59, 6.23, 4.85], [1.85, 3.96, 6.07], [0.19, 10.25, 3.73], [4.26, 10.87, 8.75], [3.95, 0.43, 3.28], [6.33, 3.01, 5.35], [9.3, 9.72, 10.18], [4.12, 2.94, 10.31], [2.38, 1.35, 5.25], [7.18, 3.89, 8.64], [0.82, 2.92, 9.91], [0.14, 4.94, 10.83], [4.95, 4.99, 9.35], [0.78, 4.04, 3.59], [6.67, 2.56, 10.54], [3.44, 7.96, 5.39], [0.33, 1.51, 2.96], [11.0, 0.99, 5.5], [7.78, 9.61, 4.63], [7.49, 7.67, 5.93], [8.51, 0.05, 8.22], [9.14, 0.48, 3.66], [4.06, 2.95, 4.04], [5.67, 4.99, 3.69], [5.6, 8.84, 5.07], [4.4, 9.23, 7.11], [5.18, 9.89, 1.71], [6.6, 0.39, 3.08], [7.6, 3.88, 2.22], [10.65, 9.73, 7.93], [2.12, 0.59, 9.95], [1.04, 8.01, 6.72], [8.2, 7.98, 0.61], [10.27, 9.43, 1.42], [3.59, 7.73, 1.46], [6.53, 6.25, 1.6], [3.49, 9.68, 10.92], [1.58, 8.74, 2.14], [9.82, 3.28, 2.1], [6.73, 1.58, 8.37], [10.25, 6.08, 1.8], [7.34, 0.89, 5.54], [6.35, 10.48, 7.7], [6.59, 6.35, 7.71], [1.95, 9.36, 8.87], [10.59, 4.94, 5.67], [2.73, 6.15, 7.24], [5.27, 3.94, 1.24], [5.1, 1.29, 1.06], [1.61, 10.5, 6.56], [9.06, 6.12, 3.83], [4.98, 1.07, 5.63], [10.71, 0.67, 9.51], [10.63, 7.51, 10.83], [3.26, 3.73, 8.28], [10.62, 7.8, 3.43], [4.42, 4.65, 6.04], [1.57, 6.62, 1.04], [8.85, 3.61, 4.24]], "Si": [[6.89, 7.1, 0.27], [0.93, 1.46, 9.27], [1.24, 0.87, 6.27], [0.21, 3.04, 2.46], [0.07, 6.29, 0.53], [5.3, 2.67, 0.24], [9.12, 5.02, 5.01], [6.5, 5.33, 8.97], [10.72, 0.53, 3.97], [2.21, 7.14, 6.04], [5.21, 0.22, 2.27], [0.9, 4.76, 5.03], [4.48, 8.85, 0.7], [9.6, 8.66, 0.16], [5.12, 3.93, 4.78], [2.95, 10.41, 9.6], [0.09, 9.06, 2.66], [9.8, 10.63, 8.96], [7.7, 0.01, 4.22], [6.27, 4.78, 2.19], [3.07, 4.61, 6.93], [1.01, 9.38, 7.54], [3.8, 1.42, 4.54]]}}, "density": {"method": "The volume that VASP's r²SCAN+rVV10 gave after the learned potential's quench.", "known_error": "It was 4% from the measured density (root mean square) in 45 oxide glasses and dense films.", "g_per_cm3": 2.14}, "thermal_conductivity": {"method": "Calculated by the harmonic theory of Allen and Feldman, in r²SCAN+rVV10 without spin, by our plane-wave PAW DFT code. That relaxed the cell's atoms again at its volume, to 0.003 eV/Å, and found its force constants by perturbation theory, at 500 eV and Γ. They were interpolated to 4×4×4 wavevectors, with the long-ranged forces of the Born charges. A mode's diffusivity sums its couplings to the others by the heat flux, and we gave that sum's delta function a Gaussian's standard deviation of 1.7 meV, which is four spacings of the lower half of the modes. The modes have Bose–Einstein statistics, and the structure is frozen at every temperature. Anharmonicity, the long free paths of sound waves, any electrons' heat and a film's interfaces are left out.", "known_error": "It usually reads low, and it failed its check on films. For about 55 bulk oxide glasses at room temperature, it gave a median 0.8 of the measured value, and 0.65 to 1.1 for eight in ten. About a quarter of those were measured as diffusivities, which we multiplied by our own heat capacities. For 19 oxide and nitride films the median was 0.8 too, but that range was 0.5 to 1.6, and it predicted the changes between one laboratory's films no better than assuming none. In–Zn and In–Ga–Zn oxides read 0.45 to 0.75, and no oxide of Hf or Zr could be checked. Other temperatures are nearly unchecked, and the cold values can be much lower still, as Si₃N₄'s was at 100 K.", "at_300_k_w_per_m_k": 0.849, "along_x_y_and_z_at_300_k_w_per_m_k": [0.86, 0.892, 0.795], "by_temperature_w_per_m_k": {"100 K": 0.42, "150 K": 0.581, "200 K": 0.697, "250 K": 0.783, "300 K": 0.849, "400 K": 0.942, "500 K": 1.0, "600 K": 1.05}}, "dielectric_response": {"method": "Perturbation theory in r²SCAN+rVV10 by our DFT code, on a shifted 2×2×2 mesh, with the ions' part from the harmonic modes at Γ. One soft mode can dominate that part in a cell.", "known_error": "These weren't themselves checked against measurements. In 356 oxide cells both constants were a median 2% above those of a method in VASP, whose static constant erred by about 25% against measured oxides. That one was 1.6 to 1.8 times too high for five of nine films with much La or Zr, and only 0.4 to 0.6 of the four highest measured constants, those of Nb₂O₅, SrTa₂O₆, LaLuO₃ and a bismuth borate.", "electronic_dielectric_constant": 2.15, "static_dielectric_constant": 3.66, "mean_born_charges_e": {"B": 2.25, "O": -1.58, "Si": 3.24}}, "run_times": ["r²SCAN+rVV10 relaxation, perturbation theory with a field and Allen–Feldman sums in our DFT code (99 atoms): 382 s on 16 vCPUs (AMD EPYC)."]}